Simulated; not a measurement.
{"formula": "TaCoRh2", "space_group": "P4/mmm", "property": "plasma frequency and Fermi velocity", "method": {"name": "r²SCAN", "program": "The DFT code and BoltzTraP2 26.3.1", "known_error": "In our tests on 28 metals, its plasma frequencies missed the measured ones by 13% in the median and were mostly too high, most of all in the magnets Fe and FeSn, at 1.7 and 2.6 times the measured."}, "notes": ["BoltzTraP2 interpolated the bands from 322 irreducible k-points. The sums over the Fermi surface are at 300 K, without spin–orbit coupling. The plasma frequency is Drude's, unscreened. All electrons are taken to have one mean free path λ, which isn't calculated. Correlations that make electrons heavier are left out.", "These are the figures of the magnetic order that is given, and can change much with that order.", "The remaining notes are on the crystal's structure and ground state.", "r²SCAN puts the magnetic metals Cr, Fe and Co too low in energy beside many of their compounds, so one that has been made can seem unstable, most of all where that element is among its competing phases.", "r²SCAN can give a metal moments that are too large, or that the real one lacks, and can choose the wrong order."], "values": {"plasma_frequency_eV": 4.6, "rms_fermi_velocity_1e5_m_per_s": 4.74, "resistivity_times_mean_free_path_1e-16_ohm_m2": 12.4, "lowest_plasma_frequency_eV": 4.41, "highest_plasma_frequency_eV": 4.95, "resistivity_times_mean_free_path_along_best_axis_1e-16_ohm_m2": 10.6, "resistivity_times_mean_free_path_along_worst_axis_1e-16_ohm_m2": 13.5, "spin_polarisation_of_current_percent": -26}, "structure": {"cell": {"a": 3.866, "c": 3.713}, "sites": [["Ta", "1a", 0, 0, 0], ["Co", "1c", 0.5, 0.5, 0], ["Rh", "2e", 0, 0.5, 0.5]], "relaxed_in": "r²SCAN", "starting_structure": "a calculated one from the Alexandria database"}, "ground_state": {"method": "r²SCAN", "program": "dft", "energy_above_hull_meV_per_atom": 12, "magnetic_order": "ferromagnetic"}, "notes_on_the_results": {"notes": ["The plasma frequency is 4.41 eV in the ab plane and 4.95 along c, with a root mean square of 4.60.", "The resistivity times λ is 13.5 × 10⁻¹⁶ Ω m² in the ab plane and 10.6 along c, with a harmonic mean of 12.4.", "The mean plasma frequency is 2.80 eV for the majority spin and 3.65 eV for the minority spin, which add in squares. In these sums the two spins have 0.09 and 0.41 states per eV and atom, with root-mean-square velocities of 6.74 and 4.17 × 10⁵ m/s. With one relaxation time, the current's spin polarisation is 26%, in favour of the minority spin."]}, "run_times": {"this_property": ["r²SCAN single point with band energies, 3 runs (4 atoms, 3,744 k-points, spin-polarised): from 10 s (bands at 322 k-points) to 15 s (bands at 320 k-points) on 16 vCPUs (AMD EPYC), summing to 36 s.", "BoltzTraP2, band interpolation and Boltzmann transport, 2 runs (4 atoms, 14 bands): 17 s (135 irreducible k-points) and 17 s (322 irreducible k-points) on 4 vCPUs (AMD EPYC).", "Together these used 12 vCPU-minutes."]}}